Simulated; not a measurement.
{"formula": "SrAg2Zn4", "space_group": "I4/mmm", "property": "orbital make-up of the electronic states", "method": {"name": "r²SCAN, with Löwdin's projections of the states", "program": "our DFT code", "known_error": "In our tests on 61 crystals, our DFT code and VASP agreed within 0.05 eV on a centre and 1 point on a share nine times in ten, but another choice of orbitals often changes a share by 10 to 60% of itself, and typically moves a centre by 0.1 eV, or by 0.3 for an early metal's d and 0.7 for a metal's p."}, "notes": ["Our DFT code projects the states on free atoms' orbitals, made orthogonal by Löwdin's method, and our own script averages over energy, so counts and shares are approximate.", "A shell's centre is the mean energy of the middle 80% of its filled states, over all its element's atoms, and its marks are the means around their 10% and 90% points. Its count includes its share of the bonds, so a formally empty shell has one too.", "In our tests against measurement (in arXiv:1505.05245 and arXiv:2007.11150), r²SCAN put the d states of Zn and Cd 1.6 to 3.2 eV too high.", "Energies are from the Fermi level, and states are counted down to −12 eV, or −17 for Zn 3d. A shell may have gaps between its marks, so its centre is a mean and needn't be a level. Weight in a distant band can pull a mark far out, and the centre too.", "Densities of states are of both spins, and are converged to about 5%, except beside narrow peaks and in dips. Those at the Fermi level are averaged over about 0.1 eV, so beside a steep edge they take in its tail.", "The empty d shell of Sr is projected on for the shares, and not for the counts.", "The d shell of Sr is wide enough to take in part of the neighbours' states, so its weight at the Fermi level can be too high."], "caution": "Some of these results are doubtful; see the notes after them.", "structure": {"cell": {"a": 6.859, "c": 5.432}, "sites": [["Sr", "2a", 0, 0, 0], ["Ag", "4d", 0, 0.5, 0.25], ["Zn", "8h", 0.3145, 0.3145, 0]], "relaxed_in": "r²SCAN", "starting_structure": "a calculated one from the Alexandria database"}, "values": {"filled_shells": {"Ag 4d": {"electrons_per_atom": 9.9, "centre_eV": -4.99, "lower_mark_eV": -6.2, "upper_mark_eV": -3.9}, "Zn 3d": {"electrons_per_atom": 10.0, "centre_eV": -7.52, "lower_mark_eV": -7.9, "upper_mark_eV": -7.0}}, "states_at_the_fermi_level_per_eV_per_atom": 0.3, "mean_states_per_eV_per_atom_in_ranges_from_the_fermi_level": {"−1.5 to 0 eV": 0.38, "−0.3 to 0 eV": 0.34, "0 to 0.3 eV": 0.28, "0 to 1.5 eV": 0.24}, "shares_at_the_fermi_level_percent": {"Sr 4d": 26, "Ag 4d": 4, "Zn 3d": 1, "the rest": 69}, "states_at_the_fermi_level_per_eV_per_atom_of_its_element": {"Sr 4d": 0.55, "Ag 4d": 0.043, "Zn 3d": 0.005}}, "ground_state": {"method": "r²SCAN", "program": "our DFT code", "energy_above_hull_meV_per_atom": 67, "magnetic_order": "none"}, "notes_on_the_results": {"notes": ["Within 1.5 eV of the Fermi level the density of states, per eV and atom and averaged over about 0.1 eV, is highest (0.43) at −0.50 eV. It stays above half of that from −2.23 to +1.03 eV, which reaches beyond those 1.5 eV. Within 1.5 eV of the Fermi level it is lowest (0.20) at +1.45 eV.", "The rest of the states lies in shells that aren't named, such as most elements' outer s, or in no orbital, as between the atoms. At the Fermi level it is so large that the named shells are a poor description. Most metals' empty p shells aren't projected on, so their neighbours' counts and shares take in part of that weight."]}, "run_times": {"this_property": ["Our DFT code, r²SCAN single point with density of states, 2 runs (7 atoms, 8×8×8 k-mesh, 16×16×16 k-mesh for the density of states): 13 to 15 s each on 16 vCPUs (AMD EPYC).", "Of these, the runs added for the analysis of the shells (methods run: r²SCAN) used 3.5 vCPU-minutes.", "Of these, the runs added for the analysis of the Fermi level (methods run: r²SCAN) used 4.0 vCPU-minutes.", "A calculation may also rest on runs that weren't added for it."]}}